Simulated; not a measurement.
{"material": "6 layers of WS₂, stacked as AbA BcB AbA BcB CaC BcB", "series": ["6 layers of WS₂: the stacking changes"], "method": "Plane-wave PAW DFT in VASP, with static nuclei and a dipole correction, for a free-standing stack. It's relaxed in r²SCAN+rVV10 at 380 eV and 12×12 k-points, and again in each of rev-vdW-DF2, optB86b-vdW and LDA, on that method's own lattice. The lattice is the lone layer's. HSE06-D3(BJ) gives single points on the r²SCAN+rVV10 structures, at 350 eV and 6×6 k-points. Levels are generalised Kohn–Sham ones, on the mesh and the lines of symmetry, or for HSE06 on its mesh and at the main method's edges and valleys. Spin–orbit coupling is left out unless it's named, and starts with spin were tried in r²SCAN+rVV10. Each layer's type of structure is assumed, and it may never have been made in that form. The stacking is chosen, and keeps its threefold symmetry. It needn't be the lowest. The FFT grids are set by hand, so that compared runs share them, and VASP warns wherever one is under its accurate size.", "definitions": "A stacking's letters are its planes' sites from the bottom, with capitals for the anions and a space between layers. Two layers are parallel if the sites run the same way from the first plane of each to its second. The binding energy is against the layers alone on the same lattice, per area of one interface, and a spacing is between the facing planes of atoms. The potential's step is the electrostatic potential in the vacuum above less that below, and so is positive where the dipole points up. An electron's vacuum level is that much higher below than above. The polarisation is the dipole per area, which is ε₀ times the step. The moved electrons are those that cross the middle of a gap as the layers are put together.", "known_errors": ["Against measurements, r²SCAN+rVV10's mean absolute error, as a share of their mean, is 16% for the steps of BN's and four dichalcogenides' parallel stacks of 2 to 6 layers (chiefly Wang et al., arXiv:2108.07659, and Cao et al., arXiv:2407.20303; 14 values, mostly too low; 18% in changes between like cases, with 13 of 16 the right way; mark met); 0.3% for hexagonal layers' lattice constants, against their bulk crystals' (11 values, mostly too high; 2.2% in changes between like cases, with 53 of 53 the right way; mark met); 1.6% for the distances between layers' middles, against their bulk crystals' (13 values, mostly too high; 3.4% in changes between like cases, with 67 of 67 the right way; mark met). The marks are our own, and were set beforehand.", "r²SCAN+rVV10's steps are 10% off measured ones in bilayers and 20% in thicker stacks, for BN and dichalcogenides. It puts MoS₂'s above those of WS₂, MoSe₂ and WSe₂, where the one study of all four puts it lowest.", "The LDA has no long-range dispersion. Its binding energies in an early sample of bilayers differ from r²SCAN+rVV10's by 34% (144 cases, mostly below, and 50% at worst).", "Band edges and gaps weren't checked against measurements. These methods' gaps, HSE06's included, are usually under a free layer's quasiparticle gap."], "layers": [{"layer": "WS₂", "structure": "trigonal prismatic (H)", "r²SCAN+rVV10": {"own_lattice_constant_A": 3.173, "strain_percent": 0.0, "size_of_its_own_step_V": 0.0}}], "each_layer_against_the_one_below": ["parallel", "parallel", "parallel", "parallel", "parallel"], "lattice_constant_A": {"r²SCAN+rVV10": 3.173, "rev-vdW-DF2": 3.17, "optB86b-vdW": 3.168, "LDA": 3.131}, "binding_energy_meV_per_A2": {"r²SCAN+rVV10": 22.39, "LDA": 12.1}, "spacings_from_the_bottom_A": {"r²SCAN+rVV10": [3.131, 3.119, 3.118, 3.119, 3.13], "rev-vdW-DF2": [3.051, 3.051, 3.051, 3.051, 3.051], "optB86b-vdW": [3.067, 3.066, 3.066, 3.065, 3.067], "LDA": [2.934, 2.942, 2.944, 2.941, 2.934]}, "potential's_step_mV": {"r²SCAN+rVV10": -55.3, "rev-vdW-DF2": -61.1, "optB86b-vdW": -57.7, "LDA": -78.6, "HSE06-D3(BJ)": -49.7}, "methods_agree_on_its_sign": "yes", "polarisation_pC_per_m": {"r²SCAN+rVV10": -0.49, "rev-vdW-DF2": -0.541, "optB86b-vdW": -0.511, "LDA": -0.696, "HSE06-D3(BJ)": -0.44}, "rise_of_the_mean_potential_at_the_atoms_from_each_layer_to_the_next_mV": {"r²SCAN+rVV10": [-45.9, 54.8, -55.1, -55.0, 45.9], "rev-vdW-DF2": [-51.4, 59.9, -60.7, -60.3, 51.4], "rev-vdW-DF2 with spin–orbit coupling": [-50.7, 59.2, -60.2, -59.7, 50.7], "optB86b-vdW": [-48.9, 56.5, -57.2, -56.9, 48.8], "LDA": [-66.0, 76.8, -77.9, -77.4, 65.9], "HSE06": [-41.1, 49.0, -49.4, -49.3, 41.2]}, "electrons_moved_up_across_each_gap_1e12_per_cm2": {"r²SCAN+rVV10": [1.65, -1.74, 1.73, 1.72, -1.65]}, "gap_eV": {"r²SCAN+rVV10": 1.218, "rev-vdW-DF2": 1.042, "rev-vdW-DF2 with spin–orbit coupling": 0.914, "optB86b-vdW": 1.074, "LDA": 0.909, "HSE06": 1.653}, "valence_and_conduction_edges_against_the_vacuum_above_eV": {"r²SCAN+rVV10": [-5.305, -4.087], "rev-vdW-DF2": [-5.341, -4.299], "rev-vdW-DF2 with spin–orbit coupling": [-5.336, -4.422], "optB86b-vdW": [-5.311, -4.237], "LDA": [-5.253, -4.343], "HSE06": [-5.507, -3.854]}, "their_places": {"r²SCAN+rVV10": ["Γ, with 1%, 8%, 18%, 33%, 32% and 7% on the layers from the bottom", "0.53 of the way from Γ to K, with 9%, 21%, 38%, 22%, 8% and 2% on the layers from the bottom"], "rev-vdW-DF2 with spin–orbit coupling": ["Γ, with 1%, 7%, 16%, 33%, 35% and 8% on the layers from the bottom", "0.53 of the way from Γ to K, with 11%, 21%, 39%, 21%, 7% and 2% on the layers from the bottom"], "HSE06": ["Γ, with 2%, 9%, 20%, 33%, 30% and 7% on the layers from the bottom", "K, with 0%, 0%, 100%, 0%, 0% and 0% on the layers from the bottom"]}, "r²SCAN+rVV10_structure": {"cell_A": [[2.7482, -1.5867, 0.0], [2.7482, 1.5867, 0.0], [0.0, 0.0, 49.0]], "fractional_positions": {"S": "0.0000 0.0000 0.1490; 0.0000 0.0000 0.2129; 0.3333 0.3333 0.2768; 0.3333 0.3333 0.3407; 0.0000 0.0000 0.4043; 0.0000 0.0000 0.4682; 0.3333 0.3333 0.5318; 0.3333 0.3333 0.5957; 0.6667 0.6667 0.6593; 0.6667 0.6667 0.7232; 0.3333 0.3333 0.7871; 0.3333 0.3333 0.8509", "W": "0.3333 0.3333 0.1810; 0.6667 0.6667 0.3087; 0.3333 0.3333 0.4363; 0.6667 0.6667 0.5637; 0.0000 0.0000 0.6913; 0.6667 0.6667 0.8190"}}, "run_times": ["r²SCAN+rVV10 relaxation in VASP, 3 runs (3 atoms): 62 to 104 s each on 8 vCPUs (AMD EPYC).", "r²SCAN+rVV10 relaxation in VASP (18 atoms): 726 s on 16 vCPUs (AMD EPYC).", "r²SCAN+rVV10 single point and bands in VASP (18 atoms): 1,837 s on 32 vCPUs (AMD EPYC).", "rev-vdW-DF2 relaxation in VASP, 2 runs (3 atoms): 58 to 80 s each on 8 vCPUs (AMD EPYC).", "rev-vdW-DF2 relaxation in VASP (18 atoms): 453 s on 16 vCPUs (AMD EPYC).", "rev-vdW-DF2 single point and bands in VASP (18 atoms): 208 s on 32 vCPUs (AMD EPYC).", "rev-vdW-DF2 single point and bands with spin–orbit coupling in VASP (18 atoms): 1,358 s on 32 vCPUs (Intel Xeon).", "optB86b-vdW relaxation in VASP, 2 runs (3 atoms): 81 to 82 s each on 8 vCPUs (AMD EPYC).", "optB86b-vdW relaxation in VASP (18 atoms): 523 s on 16 vCPUs (Intel Xeon).", "optB86b-vdW single point and bands in VASP (18 atoms): 278 s on 32 vCPUs (AMD EPYC).", "LDA relaxation in VASP, 2 runs (3 atoms): 35 to 49 s each on 8 vCPUs (AMD EPYC).", "LDA relaxation in VASP (18 atoms): 541 s on 16 vCPUs (AMD EPYC).", "LDA single point and bands in VASP (18 atoms): 256 s on 32 vCPUs (AMD EPYC).", "r²SCAN+rVV10 single points with spin in VASP (18 atoms): 1,844 s on 16 vCPUs (AMD EPYC).", "r²SCAN+rVV10 single points of the layers, together and alone, in VASP (18 atoms): 945 s on 16 vCPUs (AMD EPYC).", "HSE06-D3(BJ) single point in VASP (18 atoms): 1,804 s on 32 vCPUs (AMD EPYC)."]}